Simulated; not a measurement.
{"formula": "Sc2Ag", "space_group": "I4/mmm", "property": "orbital make-up of the electronic states", "method": {"name": "r²SCAN, with Löwdin's projections of the states", "program": "our DFT code", "known_error": "In our tests on 61 crystals, our DFT code and VASP agreed within 0.05 eV on a centre and 1 point on a share nine times in ten, but another choice of orbitals often changes a share by 10 to 60% of itself, and typically moves a centre by 0.1 eV, or by 0.3 for an early metal's d and 0.7 for a metal's p."}, "notes": ["Our DFT code projects the states on free atoms' orbitals, made orthogonal by Löwdin's method, and our own script averages over energy, so counts and shares are approximate.", "A shell's centre is the mean energy of the middle 80% of its filled states, over all its element's atoms, and its marks are the means around their 10% and 90% points. Its count includes its share of the bonds, so a formally empty shell has one too.", "Energies are from the Fermi level, and states are counted down to −12 eV, or −17 for Sc 3d. A shell may have gaps between its marks, so its centre is a mean and needn't be a level. Weight in a distant band can pull a mark far out, and the centre too.", "Densities of states are of both spins, and are converged to about 5%, except beside narrow peaks and in dips. Those at the Fermi level are averaged over about 0.1 eV, so beside a steep edge they take in its tail.", "The rest of the states lies in shells that aren't named, such as most elements' outer s, or in no orbital, as between the atoms. Most metals' empty p shells aren't projected on, so their neighbours' counts and shares take in part of that weight.", "The d shell of Sc is wide enough to take in part of the neighbours' states, so its weight in the filled states and at the Fermi level can be too high.", "The remaining notes are on the crystal's structure and ground state.", "r²SCAN can give a metal moments that are too large, or that the real one lacks, and can choose the wrong order."], "caution": "The crystal's structure or ground state is in some doubt; see the notes after the results.", "structure": {"cell": {"a": 3.419, "c": 11.081}, "sites": [["Sc", "4e", 0, 0, 0.3467], ["Ag", "2a", 0, 0, 0]], "relaxed_in": "r²SCAN", "starting_structure": "a calculated one from the Alexandria database"}, "values": {"filled_shells": {"Sc 3d": {"electrons_per_atom": 1.9, "centre_eV": -1.2, "lower_mark_eV": -4.0, "upper_mark_eV": -0.2}, "Ag 4d": {"electrons_per_atom": 9.7, "centre_eV": -5.3, "lower_mark_eV": -5.7, "upper_mark_eV": -4.8}}, "states_at_the_fermi_level_per_eV_per_atom": 0.82, "mean_states_per_eV_per_atom_in_ranges_from_the_fermi_level": {"−1.5 to 0 eV": 0.79, "−0.3 to 0 eV": 0.84, "0 to 0.3 eV": 0.74, "0 to 1.5 eV": 1.19}, "shares_at_the_fermi_level_percent": {"Sc 3d": 75, "Ag 4d": 4, "the rest": 21}, "states_at_the_fermi_level_per_eV_per_atom_of_its_element": {"Sc 3d": 0.93, "Ag 4d": 0.087}}, "ground_state": {"method": "r²SCAN", "program": "our DFT code", "energy_above_hull_meV_per_atom": 38, "magnetic_order": "ferromagnetic", "kind_of_order_is_decided_in_this_method": false}, "notes_on_the_results": {"notes": ["Within 1.5 eV of the Fermi level the density of states, per eV and atom and averaged over about 0.1 eV, is highest (1.74) at the upper end of that range. Within 1.5 eV of the Fermi level it is lowest (0.58) at the lower end of that range.", "The remaining notes are on the crystal's structure and ground state.", "The crystal lies 38 meV per atom above another structure of this formula, one from Alexandria in space group Fd-3m.", "The magnetic order is undecided, since the lowest states are too close to rank with confidence."]}, "run_times": {"this_property": ["Our DFT code, r²SCAN single point with density of states (3 atoms, 11×11×11 k-mesh, 20×20×20 k-mesh for the density of states, spin-polarised): 18 s on 16 vCPUs (Intel Xeon)."]}}